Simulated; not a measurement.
{"formula": "Fe2AlSi", "space_group": "P4/mmm", "property": "magnetic ordering temperature, exchange couplings and magnons", "method": {"name": "r²SCAN linear response, with a classical Monte Carlo", "program": "The DFT code and UppASD 6.0.2"}, "notes": ["The spins are turned slightly, with all the electrons free to relax, and the energy is mapped on E = −Σ J e·e over pairs of unit vectors, so a positive J favours parallel spins.", "The Curie–Weiss temperature is much rougher than an ordering temperature, and can have the wrong sign where couplings compete.", "A coupling's neighbours are the number of such pairs that an atom of its first site has, on average.", "The remaining notes are on the crystal's structure and ground state.", "r²SCAN puts the magnetic metals Cr, Fe and Co too low in energy beside many of their compounds, so one that has been made can seem unstable, most of all where that element is among its competing phases."], "caution": "Some of these results are doubtful; see the notes after them.", "structure": {"cell": {"a": 2.779, "c": 5.578}, "sites": [["Fe", "2g", 0, 0, 0.2659], ["Al", "1c", 0.5, 0.5, 0], ["Si", "1d", 0.5, 0.5, 0.5]], "relaxed_in": "r²SCAN", "starting_structure": "a calculated one from the Alexandria database"}, "values": {"curie_temperature_K": 19, "mean_field_temperature_K": 21, "curie_weiss_temperature_K": 21, "model_keeps_the_order": true, "magnon_bandwidth_meV": 124, "mean_spins_with_what_they_induce_μB": {"Fe": 0.19}, "chief_couplings": [{"pair": "Fe–Fe", "distance_Å": 2.61, "neighbours": 1, "J_meV": 0.08}, {"pair": "Fe–Fe", "distance_Å": 2.78, "neighbours": 4, "J_meV": -0.57}, {"pair": "Fe–Fe", "distance_Å": 2.97, "neighbours": 1, "J_meV": -0.75}, {"pair": "Fe–Fe", "distance_Å": 3.81, "neighbours": 4, "J_meV": 0.46}, {"pair": "Fe–Fe", "distance_Å": 3.93, "neighbours": 4, "J_meV": 0.09}, {"pair": "Fe–Fe", "distance_Å": 4.06, "neighbours": 4, "J_meV": -0.03}, {"pair": "Fe–Fe", "distance_Å": 4.72, "neighbours": 4, "J_meV": 0.18}, {"pair": "Fe–Fe", "distance_Å": 6.14, "neighbours": 4, "J_meV": 0.18}, {"pair": "Fe–Fe", "distance_Å": 6.23, "neighbours": 8, "J_meV": 0.11}]}, "ground_state": {"method": "r²SCAN", "program": "dft", "energy_above_hull_meV_per_atom": 28, "magnetic_order": "ferromagnetic", "kind_of_order_is_decided_in_this_method": false}, "notes_on_the_results": {"notes": ["No d or f shell in it has a moment of over 0.25 μB, so the model takes the atoms with the largest moments for its spins. Such moments needn't act as rigid spins, so its temperatures may be far off.", "In this calculation it is a metal.", "All of one atom's couplings add up to: Fe +5.46 meV. The model fades them out between 12 and 24 Å, and each sum is of the faded ones, though the chief couplings are given whole. Couplings that aren't listed change these sums markedly.", "In the model this order is stable against every small turn, so no spiral, canting or other order lies lower.", "Moments this small change their size as they turn, which the model leaves out, so the temperatures may be wrong by a factor of two or more. Couplings that oppose this order cancel 50% of those that favour it. The Monte Carlo's figure is sensitive to errors in that share.", "The magnons are from linear spin-wave theory without anisotropy, and the stiffness D of ħω = Dq² is 327 meV Å², the geometric mean of three principal values that run from 290 to 350. That is an exchange stiffness A of 1.1 pJ/m. But the long waves depend too much on distant couplings for that to be given as a value. The higher magnons would be broadened by the electrons' spin flips. The model holds these small moments at a fixed size, so its magnons may be far off.", "The response is on a k-mesh of 2,000 points, with a smearing of 0.1 eV.", "A metal's distant couplings converge slowly. In our test on 142 metals of up to 16 atoms, by the force theorem, a k-mesh 1.5 times as fine, with the couplings faded out by 36 Å, changed the mean-field temperature by a median 1%. It changed those stiffnesses and magnon speeds that we would give as values by a median 3%, and one in ten by over 14%, and it reversed the order's stability against small turns in 9 of the metals.", "The remaining notes are on the crystal's structure and ground state.", "The magnetic order is undecided, since the lowest states are too close to rank with confidence. DFT often gives a metal weak moments that the real one lacks, so this one's may not be real."]}, "run_times": {"this_property": ["r²SCAN single point (4 atoms, 384 k-points, spin-polarised, light settings): 4 s on 4 vCPUs (AMD EPYC).", "r²SCAN single point with exchange couplings (4 atoms, 2,000 k-points, spin-polarised): 12 min on 4 vCPUs (Intel Xeon).", "UppASD, classical Heisenberg Monte Carlo temperature scan with the model's ground state and spin waves (2 spins and 2,724 couplings per cell, supercells of some thousands of spins): 7.0 min on 4 vCPUs (AMD EPYC).", "Together these used 75 vCPU-minutes."]}}